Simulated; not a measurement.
{"formula": "Sr4Sb2O", "space_group": "I4/mmm", "property": "spin–orbit splittings at the band edges", "method": {"name": "r²SCAN with spin–orbit coupling", "program": "dft", "known_error": "In our tests on 11 semiconductors with no atom heavier than tellurium, r²SCAN's split-off energies were typically 5% under the measured ones (in Carrier and Wei, arXiv:cond-mat/0403409), while its gaps are usually too narrow, and its spin splittings have had only one test against measurement (Sakano et al., arXiv:1205.3005)."}, "notes": ["The bands, and so the gap, were made self-consistent with spin–orbit coupling, with no atom moved.", "The crystal has an inversion, which with time reversal keeps every level twofold, so no band's spins are split.", "Coordinates of k are in the reciprocal axes of the conventional cell.", "The remaining notes are on the crystal's structure and ground state.", "The gap in r²SCAN+rVV10 is typically 20 to 30% too narrow, by our tests.", "With spin–orbit coupling a gap in r²SCAN+rVV10 is usually too narrow, so it needn't be nearer the real one than the gap without."], "structure": {"cell": {"a": 4.957, "c": 17.214}, "sites": [["Sr", "4c", 0, 0.5, 0], ["Sr", "4e", 0, 0, 0.1682], ["Sb", "4e", 0, 0, 0.362], ["O", "2a", 0, 0, 0]], "relaxed_in": "r²SCAN+rVV10", "starting_structure": "a guess, made by putting other elements into another crystal's structure, and relaxing or resizing it with learned potentials"}, "values": {"r²SCAN_gap_without_the_coupling_eV": 1.32, "r²SCAN_gap_with_the_coupling_eV": 1.15, "valence_top_at": "Γ", "conduction_bottom_at": "zone-boundary point k = (0, 0, 1)", "valence_split_off_energy_eV": 0.55, "valence_spin_splitting_meV": 0, "valence_spin_splitting_coefficient_α_eV_Å": 0, "conduction_spin_splitting_meV": 0, "conduction_spin_splitting_coefficient_α_eV_Å": 0}, "ground_state": {"method": "r²SCAN+rVV10", "program": "dft", "energy_above_hull_meV_per_atom": 0, "magnetic_order": "none"}, "notes_on_the_results": {"notes": ["Without the coupling, the valence edge at Γ has three levels within 70 meV. With it, the second pair of levels there lies 40 meV lower than the first, and the third 573 meV lower. That fits one threefold level which the crystal field has split, with a split-off energy of 550 meV, though the levels' orbitals weren't examined.", "Without the coupling, the conduction edge isn't a threefold level that lies clear of the other bands, so it gets no split-off energy.", "The remaining notes are on the crystal's structure and ground state.", "The crystal's relaxation began in space group I4mm with 7 atoms in the primitive cell, and ended within 0.03 Å of the higher symmetry of space group I4/mmm."]}, "run_times": {"this_property": ["r²SCAN single point, 2 runs (7 atoms): 10 s (75 k-points) and 18 s (243 k-points) on 4 vCPUs (AMD EPYC).", "r²SCAN single point with band energies, 4 runs (7 atoms, 75 k-points): from 7 s (bands at 13 k-points) to 19 s (bands at 50 k-points) on 4 vCPUs (AMD EPYC), summing to 45 s.", "r²SCAN+SOC single point with band energies (7 atoms, 75 k-points, with a search for the band edges over many further k-points): 11 s on 16 vCPUs (AMD EPYC).", "Together these used 7.8 vCPU-minutes."]}}